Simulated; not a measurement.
{"formula": "CsCeP2S6", "space_group": "P2_1/c", "property": "electric field gradients and quadrupole couplings", "method": {"name": "r²SCAN+rVV10", "program": "dft", "known_error": "In our tests on 74 crystals, none a known magnet or with a U, 83 quadrupole couplings lay typically 10% from the measured ones, but small ones can be far off, and in four salts with nearly degenerate d orbitals Fe's Mössbauer splittings were mostly 1.6 to 3 times too large."}, "notes": ["The gradients are for atoms at rest. Vzz is the tensor's principal value of largest size. A coupling is the size of eQVzz/h, for the isotope's tabulated quadrupole moment Q (Stone, IAEA, INDC(NDS)-0833, 2021). A site's number counts its element's sites in the structure's order.", "Spin–orbit coupling is left out, which can move the gradients at and beside Ce. In our tests it moved some heavy elements' by next to nothing, and Bi's in Bi₂Se₃ by over half.", "The remaining notes are on the crystal's structure and ground state.", "One compound that might be among its lowest competing phases, Cs₃Ce₅P₆S₂₄ (structure by analogy, space group Cc, with 76 atoms in its primitive cell), went uncalculated, so the energy above the hull may be too low.", "r²SCAN leaves the 4f electron of trivalent Ce at the Fermi level, which can make an insulator a metal. A partly filled 4f shell has several states in r²SCAN, and a calculation can end in one that is up to 0.1 eV per atom above the lowest.", "r²SCAN+rVV10 can choose the wrong magnetic order, or give one to a crystal that really has none."], "caution": "The crystal's structure or ground state is in some doubt; see the notes after the results.", "structure": {"cell": {"a": 12.64, "b": 7.486, "c": 11.47, "beta": 107.29}, "sites": [["Cs", "4e", 0.1097, 0.065, 0.363], ["Ce", "4e", 0.362, 0.602, 0.6037], ["P", "4e", 0.2307, 0.6268, 0.2863], ["P", "4e", 0.3382, 0.0966, 0.7618], ["S", "4e", 0.1402, 0.5318, 0.389], ["S", "4e", 0.1534, 0.7231, 0.1182], ["S", "4e", 0.2414, 0.2212, 0.1505], ["S", "4e", 0.3416, 0.6891, 0.8773], ["S", "4e", 0.414, 0.1858, 0.9335], ["S", "4e", 0.4495, 0.5253, 0.1899]], "relaxed_in": "r²SCAN+rVV10", "starting_structure": "a measured one from the Crystallography Open Database"}, "values": {"sites": {"Cs": {"Vzz_1e21_V_per_m2": 2.6, "asymmetry": 0.5, "isotope": "133Cs", "quadrupole_coupling_size_MHz": 0.216, "highest_NQR_line_MHz": 0.045}, "Ce": {"Vzz_1e21_V_per_m2": null}, "P1": {"Vzz_1e21_V_per_m2": 0.49, "asymmetry": 0.33}, "P2": {"Vzz_1e21_V_per_m2": -1.28, "asymmetry": 0.36}, "S1": {"Vzz_1e21_V_per_m2": 16.8, "asymmetry": 0.24, "Vzz_axis": "towards a neighbouring P", "isotope": "33S", "quadrupole_coupling_size_MHz": 28.1, "highest_NQR_line_MHz": 14.2}, "S2": {"Vzz_1e21_V_per_m2": 17.2, "asymmetry": 0.2, "Vzz_axis": "towards a neighbouring P", "isotope": "33S", "quadrupole_coupling_size_MHz": 28.9, "highest_NQR_line_MHz": 14.6}, "S3": {"Vzz_1e21_V_per_m2": 18.5, "asymmetry": 0.29, "Vzz_axis": "towards a neighbouring P", "isotope": "33S", "quadrupole_coupling_size_MHz": 31.0, "highest_NQR_line_MHz": 15.7}, "S4": {"Vzz_1e21_V_per_m2": 16.4, "asymmetry": 0.3, "Vzz_axis": "towards a neighbouring P", "isotope": "33S", "quadrupole_coupling_size_MHz": 27.5, "highest_NQR_line_MHz": 13.9}, "S5": {"Vzz_1e21_V_per_m2": 17.3, "asymmetry": 0.27, "Vzz_axis": "towards a neighbouring P", "isotope": "33S", "quadrupole_coupling_size_MHz": 29.0, "highest_NQR_line_MHz": 14.7}, "S6": {"Vzz_1e21_V_per_m2": 17.4, "asymmetry": 0.34, "Vzz_axis": "towards a neighbouring P", "isotope": "33S", "quadrupole_coupling_size_MHz": 29.2, "highest_NQR_line_MHz": 14.9}}}, "ground_state": {"method": "r²SCAN+rVV10", "program": "dft", "energy_above_hull_meV_per_atom": 0, "magnetic_order": "ferrimagnetic", "kind_of_order_is_decided_in_this_method": false}, "notes_on_the_results": {"notes": ["In 10²¹ V/m², Vzz comes out as +4.54 (asymmetry 0.35) at Ce. That isn't given as a value, since the f shell may be partly filled, and this calculation can't be relied on for which of its orbitals are filled.", "By Löwdin's projections, S3's p orbital along the axis of Vzz holds 1.17 electrons, and the two across it 1.70 each on average; S5's p orbital along the axis of Vzz holds 1.18 electrons, and the two across it 1.68 each on average; S6's p orbital along the axis of Vzz holds 1.19 electrons, and the two across it 1.69 each on average. These counts move charge from anions to cations, so they compare only between sites with like neighbours, and to about 0.03 electron. In our tests such counts followed large changes of a gradient, but not always those of about 10%.", "The gradients are those of the magnetic state, whose order, uneven filling of the orbitals or slight distortion can give a site a gradient or an asymmetry that the structure's symmetry forbids. Where it makes a site's atoms differ, the largest is given. Vzz runs from +3.78 to +4.54 at Ce and from +0.48 to +0.49 at P1. An NQR line leaves out the hyperfine field of that order, which would split it.", "The remaining notes are on the crystal's structure and ground state.", "The magnetic order is undecided, since the lowest states are too close to rank with confidence.", "Beside the open 4f shell of trivalent Ce, the gap in r²SCAN+rVV10 usually opens at the 4f levels, and one of this size was typically a third of HSE06's in our tests."]}, "run_times": {"this_property": ["r²SCAN+rVV10 single point with electric field gradients, with its SCF unconverged, 2 runs (40 atoms, 50 k-points, spin-polarised): 25 to 50 min each on 16 vCPUs (AMD EPYC).", "r²SCAN+rVV10 single point with electric field gradients (40 atoms, 50 k-points, spin-polarised): 36 min on 32 vCPUs (AMD EPYC).", "r²SCAN+rVV10 single point, with its SCF unconverged (40 atoms, 50 k-points, spin-polarised): 23 min on 16 vCPUs (AMD EPYC).", "r²SCAN+rVV10 single point (40 atoms, 50 k-points, spin-polarised): 40 min on 32 vCPUs (AMD EPYC).", "Together these used 67 vCPU-hours."]}}